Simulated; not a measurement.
{"formula": "EuPdSb", "space_group": "Pnma", "property": "Bader charges", "method": {"name": "r²SCAN, with Bader's analysis of the density", "program": "our DFT code", "known_error": "In our tests on over 100 crystals, our DFT code's and VASP's mean charges of an element differed by 0.01 e in the median, and by about 0.3 e at most, in perchlorates, where our DFT code's match a calculation with all the electrons."}, "notes": ["A Bader charge is not an oxidation state: in a salt it's usually smaller, and in an alloy it also counts how the atoms share the space.", "Our own script averages the atoms' charges, and gives any maximum of the density on a bond between two like atoms of a non-metal or metalloid to those atoms.", "Electrons between the atoms, as in an electride, count as an atom's unless the density has a maximum there.", "The values leave out spin–orbit coupling.", "The remaining notes are on the crystal's structure and ground state.", "r²SCAN can make the volume of a compound of divalent Eu 5% too small.", "A non-collinear magnetic order, of which none was calculated, may be lower.", "r²SCAN puts europium's filled 4f states too high, which often closes a gap.", "r²SCAN can choose the wrong magnetic order in a metal."], "caution": "The crystal's structure or ground state is in some doubt; see the notes after the results.", "values": {"mean_charges_e": {"Eu": 1.36, "Pd": -0.76, "Sb": -0.6}, "mean_basin_volumes_Å3": {"Eu": 20.0, "Pd": 23.0, "Sb": 28.4}}, "structure": {"cell": {"a": 7.625, "b": 4.701, "c": 7.959}, "sites": [["Eu", "4c", 0.0069, 0.25, 0.2031], ["Pd", "4c", 0.3144, 0.25, 0.9198], ["Sb", "4c", 0.198, 0.25, 0.5929]], "relaxed_in": "r²SCAN", "starting_structure": "a calculated one from the Materials Project"}, "ground_state": {"method": "r²SCAN", "program": "our DFT code", "energy_above_hull_meV_per_atom": 0, "magnetic_order": "antiferromagnetic"}, "notes_on_the_results": {"notes": ["The remaining notes are on the crystal's structure and ground state.", "Learned potentials relaxed some other structures of this formula and put them higher, and DFT didn't calculate them, so one may still be lower.", "Spin–orbit coupling takes the ground state's density of states at the Fermi level from 0.82 to 1.33 per eV per atom. So large a change may come from a sharp peak, and is then unreliable."]}, "run_times": {"this_property": ["Our DFT code, r²SCAN single point with Bader charges (24 atoms, 192 k-points, spin-polarised): 2.7 min on 16 vCPUs (AMD EPYC)."]}}